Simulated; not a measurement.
{"formula": "Y2Rh3PdGe4", "space_group": "P-4m2", "property": "plasma frequency and Fermi velocity", "method": {"name": "r²SCAN", "program": "The DFT code and BoltzTraP2 26.3.1", "known_error": "In our tests on 28 metals, its plasma frequencies missed the measured ones by 13% in the median and were mostly too high, most of all in the magnets Fe and FeSn, at 1.7 and 2.6 times the measured."}, "notes": ["BoltzTraP2 interpolated the bands from 288 irreducible k-points. The sums over the Fermi surface are at 300 K, without spin–orbit coupling. The plasma frequency is Drude's, unscreened. All electrons are taken to have one mean free path λ, which isn't calculated. Correlations that make electrons heavier are left out."], "values": {"plasma_frequency_eV": 4.04, "rms_fermi_velocity_1e5_m_per_s": 4.91, "resistivity_times_mean_free_path_1e-16_ohm_m2": 15.7, "lowest_plasma_frequency_eV": 2.5, "highest_plasma_frequency_eV": 4.62, "resistivity_times_mean_free_path_along_best_axis_1e-16_ohm_m2": 12.0, "resistivity_times_mean_free_path_along_worst_axis_1e-16_ohm_m2": 41.0}, "structure": {"cell": {"a": 4.174, "c": 10.151}, "sites": [["Y", "2g", 0, 0.5, 0.2586], ["Rh", "1a", 0, 0, 0], ["Rh", "2g", 0, 0.5, 0.6273], ["Pd", "1b", 0.5, 0.5, 0], ["Ge", "1c", 0.5, 0.5, 0.5], ["Ge", "1d", 0, 0, 0.5], ["Ge", "2g", 0, 0.5, 0.8629]], "relaxed_in": "r²SCAN", "starting_structure": "a calculated one from the Alexandria database"}, "ground_state": {"method": "r²SCAN", "program": "dft", "energy_above_hull_meV_per_atom": 52, "magnetic_order": "none"}, "notes_on_the_results": {"notes": ["The plasma frequency is 4.62 eV in the ab plane and 2.50 along c, with a root mean square of 4.04. On their own k-mesh, these sums have 0.46 states per eV and atom at the Fermi level.", "The resistivity times λ is 12.0 × 10⁻¹⁶ Ω m² in the ab plane and 41.0 along c, with a harmonic mean of 15.7."]}, "run_times": {"this_property": ["r²SCAN single point with band energies (10 atoms, 256 k-points, bands at 50 k-points): 30 s on 4 vCPUs (AMD EPYC).", "r²SCAN single point with band energies, 4 runs (10 atoms, 256 k-points): from 13 s (bands at 126 k-points) to 32 s (bands at 320 k-points) on 16 vCPUs (AMD EPYC), summing to 96 s.", "BoltzTraP2, band interpolation and Boltzmann transport, 3 runs (10 atoms, 8 bands): from 4 s (50 irreducible k-points) to 5 s (126 irreducible k-points) on 4 vCPUs (AMD EPYC), summing to 13 s.", "Together these used 28 vCPU-minutes."]}}